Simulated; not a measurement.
{"step": "AlH(CH3)2* → Al(CH3)2* + H*", "covered_by": "CH3CH(CH3)O*, 5 in the cell, or 3.6 a nm²", "face": "Al₃Ti(110)", "about": "Part of a network of reactions for the thermal atomic layer deposition of Al3Ti on itself. The slab was cut from the crystal at rev-vdW-DF2's lattice (a = 3.833, c = 8.610 Å), and is 8.1 Å thick, with its lowest 57% of atoms held and Al outermost. In rev-vdW-DF2 it had the lowest surface energy of 23 endings of 9 low-index faces that aren't polar, each in its smallest cell, at chemical potentials midway between those of the film's equilibria with its two neighbouring solids. In rev-vdW-DF2's tests of this slab with Cl, CO and an adatom, a finer k-mesh than the energies' moved an energy of adsorption by up to 0.03 eV (1.9%), a wider cell (where the site was the same) by 0.007 eV (0.5%), and more held layers by 0.07 eV (4.5%), where the percentages are of those energies' mean size.", "method": "Plane-wave PAW DFT in our DFT code. rev-vdW-DF2 made the structures and vibrations, from starts that learned potentials proposed, and r²SCAN+rVV10, optB88-vdW and RPBE are single points on those structures. optB88-vdW is close kin to rev-vdW-DF2, so their agreement shows little. RPBE has no dispersion, so it binds large fragments too weakly, to the slab and to each other. A star marks what is adsorbed. Energies are electronic, with no zero-point energy unless they say so. PET-MAD ran with D3 dispersion. The slab is Al66Ti18, with its lowest 48 atoms held, in a cell of 1.40 nm² by 27.5 Å, with a dipole correction. Its k-mesh is 2×2 shifted for structures and 3×3 shifted for energies, which are extrapolated from a Gaussian smearing of 0.2 eV. Each energy had a search for lower electronic states. rev-vdW-DF2's also tested for a magnet, and the other methods have spin only where it found one. In a bond or a structure the slab's atoms are marked (s) and the layer's (l), and z is from the slab's highest atom under the layer alone. Atoms count as bonded within 1.22 times the sum of their covalent radii plus 0.1 Å, and hollows of different stacking aren't told apart. Wavenumbers are with the slab held still, so by the reduced mass the stretch of a bond to one of its atoms is too low, by up to about half where that atom is much the lighter. The layer is held still too, so the stretch of a heavy atom's bond to one of its light atoms can be several times too low. The layer's copies are spectators, and whatever the equation names is added to them. Every structure has that same count, which stay whole on the slab but are arranged anew, and its energy is taken against the layer alone, as its own search arranged it, which needn't be the lowest way. What is added can squeeze the spectators into the rest of a small cell, which can cost more than on a wide face at this coverage. Only a metal atom that is added, bare or in a complex, may bond to spectators, and not if one of its ligands is their like. Any other bond to one counts as another species, and so as another step. Whether such a layer would form, or last at a process's temperature, isn't tested here. Each reactant and product is at its lowest found, in a cell of its own with the whole layer. But AlH(CH3)2* was sought by landing the free molecule, so a lower form may lie behind a barrier. A path may pass through such a form, and the values still count from the given one.", "the_layer_alone_in_rev-vdW-DF2": {"copies_by_their_bonds": {"O to 2 Al": 5}}, "search": "The learned potential PET-MAD began 18 scans and 40 guesses with the bonds half made, tried tops in 64 further arrangements of the spectators, and refined the lowest. DFT tried 4 of its lowest paths, and a lower one may exist. Moves between sites, of the spectators too, are taken to be faster than the step.", "known_errors": ["Against 15 barriers of small molecules on Ru, Rh, Ir and NiAl, derived from measurements (three are those of functionals that match molecular beams, one of them RPBE), the mean absolute error was 0.41 eV (46% of the mean size) in rev-vdW-DF2, 0.50 (55%) in r²SCAN+rVV10, 0.35 (39%) in optB88-vdW and 0.16 (18%) in RPBE. On average rev-vdW-DF2 put the 7 from the gas 0.56 eV (77%) too low, the 5 splittings on the surface 0.29 eV (31%) too low and the 3 recombinations 0.28 eV (22%) too high. In rev-vdW-DF2, 29 differences between them of over 0.2 eV (0.87 on average) were 58% off, and 86% had the right sign. So rev-vdW-DF2 missed our pass mark (0.2 eV and 25%, with differences under 50% off and 85% right in sign). RPBE met it. Trends between faces are barely tested. No measured case had a halogen, a precursor or a large ligand, or was on Mo or a silicide.", "In all 26 whole reactions that were checked against tabulated enthalpies (of metal halides, carbonyls and RuO₄), all four methods put the way from the gaseous precursor to the film too far uphill, by a mean 1.6 to 1.9 eV a molecule (47% to 57% of the mean size). Their spread doesn't show this error, and how it's shared among the steps is unknown.", "That check is of clean faces. Among spectators only two values were checked, water's binding among O on Ru and CO's barrier to burning among O on Rh (with 0.44 of a layer, against the measured 0.5), and the mean absolute error was 0.18 eV (20% of the mean size) in rev-vdW-DF2, 0.33 (37%) in r²SCAN+rVV10, 0.18 (21%) in optB88-vdW and 0.27 (30%) in RPBE. These are too few for a pass.", "A lower arrangement may exist. A fragment that is no step's reactant has seldom had such a start.", "Of 161 random states and tops on covered faces, a search twice as long from another seed found one lower by over 0.1 eV for 29 (18%), by 1.12 eV at most, and only a higher one for 25. It found one for 1 of the 2 that had none.", "In 14 random cases with no spin in the narrower cells, VASP's r²SCAN+rVV10 gave the saddles' heights over their two ends within 0.008 eV of this program's on average (1.0% of their mean size), and 0.04 eV at worst."], "outcome": "The top is a saddle that was converged on DFT's forces, with a negative curvature along its mode. DFT relaxations from its two sides gave the structures before and after it. Those could stop at 0.05 eV/Å, so either may be a shelf and no true minimum.", "top_above_the_reactants_eV": {"covered": {"r²SCAN+rVV10": 0.7, "optB88-vdW": 0.92, "RPBE": 1.15}, "clean": {"rev-vdW-DF2": 0.39, "r²SCAN+rVV10": 0.47, "optB88-vdW": 0.39, "RPBE": 0.39}}, "top_above_the_free_molecule_eV": {"covered": {"r²SCAN+rVV10": -0.11, "optB88-vdW": -0.03, "RPBE": 1.5, "signs": "differ"}, "clean": {"rev-vdW-DF2": -1.1, "r²SCAN+rVV10": -1.23, "optB88-vdW": -1.05, "RPBE": -0.42}}, "top_above_the_products_eV": {"covered": {"r²SCAN+rVV10": 1.63, "optB88-vdW": 1.53, "RPBE": 1.49}, "clean": {"rev-vdW-DF2": 0.38, "r²SCAN+rVV10": 0.41, "optB88-vdW": 0.36, "RPBE": 0.33}}, "reaction_energy_eV": {"covered": {"rev-vdW-DF2": -0.79, "r²SCAN+rVV10": -0.94, "optB88-vdW": -0.61, "RPBE": -0.35, "range": "0.59 eV, 88% of their mean size (0.33 eV without RPBE)", "signs": "agree"}, "clean": {"rev-vdW-DF2": 0.01, "r²SCAN+rVV10": 0.07, "optB88-vdW": 0.02, "RPBE": 0.05}}, "rise_of_the_top_from_the_clean_face_eV": {"r²SCAN+rVV10": 1.12, "optB88-vdW": 1.02, "RPBE": 1.92, "signs": "agree"}, "entrance": "PET-MAD pressed the molecule through the layer onto the slab and lifted it off in several ways, and DFT relaxed only the highest point of the lowest one or two, with the height of its centre held and springs that keep its bonds from stretching far, which can raise it. A point whose layer then moved by over 0.8 Å is passed over, so the easiest way in may be lower. It lay 5.5 Å from the slab, and at -0.06 eV against the free molecule in rev-vdW-DF2. So no clear barrier over the gas was seen, but the potential may hide one further in. The layer moved by up to 0.5 Å in that relaxation, so a point further in may lie higher.", "rates": {"about": "By transition-state theory, at kT/h over the highest in free energy of the top and the two sides, with no tunnelling, diffusion or count of equivalent paths. Where two fragments meet, a constant is per site, and is to be multiplied by both coverages. The adsorbate's atoms vibrate harmonically on a rigid slab, with imaginary modes and those under 50 cm⁻¹ raised to that, which understates the entropy of what is loosely bound. They leave out the layer's own vibrations and the entropy of its arrangements.", "°C": [200, 300, 400], "forward": {"rev-vdW-DF2_zero_point_change_to_the_top_eV": -0.09, "rev-vdW-DF2_prefactor_over_the_top_at_300_°C_per_s": "2.9e+13", "log10_rate_constant_per_s": {"rev-vdW-DF2": [5.5, 7.0, 8.0], "r²SCAN+rVV10": [6.9, 8.1, 9.0], "optB88-vdW": [4.5, 6.1, 7.3], "RPBE": [2.1, 4.1, 5.6], "range": [4.8, 4.0, 3.4], "range_without_RPBE": [2.4, 2.0, 1.7]}}, "backward": {"rev-vdW-DF2_zero_point_change_to_the_top_eV": -0.04, "rev-vdW-DF2_prefactor_over_the_top_at_300_°C_per_s": "2.5e+13", "log10_rate_constant_per_s": {"rev-vdW-DF2": [-3.4, -0.4, 1.7], "r²SCAN+rVV10": [-3.6, -0.6, 1.5], "optB88-vdW": [-2.5, 0.3, 2.3], "RPBE": [-2.1, 0.7, 2.6], "range": [1.5, 1.3, 1.1], "range_without_RPBE": [1.1, 0.9, 0.8]}}, "from_the_gas": {"about": "Of an ideal gas that is trapped at every collision, and then either leaves or takes this step, on 15 sites a nm². It assumes a free way to where the path begins, which may be a ready hole in the layer, so the real chance may be orders of magnitude lower.", "collisions_per_site_and_s_at_10_Pa": [11000.0, 9600.0, 8900.0], "log10_chance_per_collision_if_the_way_in_is_free": {"rev-vdW-DF2": [-6.3, -6.0, -5.8], "r²SCAN+rVV10": [-4.1, -4.2, -4.2], "optB88-vdW": [-5.0, -4.9, -4.8], "RPBE": [-21.2, -18.3, -16.2], "range": [17.1, 14.1, 12.0], "range_without_RPBE": [2.2, 1.8, 1.6]}}}, "in_rev-vdW-DF2": {"apart": {"AlH(CH3)2*": "H to 1 Al; Al to a spectator's O", "Al(CH3)2*": "Al to 2 Al and 1 Ti; Al to a spectator's O", "H*": "H to 1 Al and 1 Ti"}, "along_the_path": {"before": {"eV_against_the_top_on_the_structures_mesh": -0.69, "parting_Al1–H10_Å": 1.75, "bonded": "Al to 2 Al; H to 1 Al"}, "top": {"eV_against_the_top_on_the_structures_mesh": 0.0, "parting_Al1–H10_Å": 3.01, "bonded": "Al to 2 Al; H to 2 Al"}, "after": {"eV_against_the_top_on_the_structures_mesh": 0.0, "parting_Al1–H10_Å": 3.22, "bonded": "Al to 2 Al; H to 2 Al"}}, "at_the_top": {"bonds_to_the_slab_Å": {"Al1–Al(s)": [2.61, 2.94], "H10–Al(s)": [1.72, 2.01]}, "own_bonds_Å": {"Al1–C2": 1.99, "Al1–C6": 1.97}, "bader_charge_e": "not given, as its basins were doubtful", "work_function_eV": {"the_layer_alone": 2.86, "with_it": 3.07}, "wavenumbers_cm-1": "258i 85 91 100 120 134 155 178 229 267 430 556 565 576 602 652 729 1139 1150 1379 1391 1396 1402 1418 2904 2918 2962 2984 3037 3058", "to_the_nearest_spectators_Å": ["H8–H(l) 2.09", "H4–H(l) 2.11", "H7–H(l) 2.21"], "structure_Å": "Al1 0.00 0.00 2.41; C2 -0.42 1.38 3.78; H3 0.34 1.26 4.58; H4 -0.43 2.43 3.48; H5 -1.40 1.15 4.25; C6 0.38 -1.69 3.35; H7 -0.45 -1.99 4.02; H8 0.60 -2.51 2.66; H9 1.26 -1.53 3.99; H10 -2.78 -0.06 1.26; Al(s) 1.06 0.19 0.03; Al(s) -1.65 0.10 -0.02; Al(s) -4.34 0.09 0.00; H(l) 0.79 -4.39 3.56; H(l) -2.05 2.55 2.13; H(l) -1.26 -3.82 3.08"}}, "notes": ["AlH(CH3)2* is bound differently on the clean face (Al to 2 Al and 1 Ti; C to 1 Al; H to 1 Al), so the two faces' values are of unlike states.", "In RPBE the reactant lies above the free molecule at this structure, so barriers and rates from that state mean little there."], "doubts": ["Some of these results are doubtful; see the notes after them."], "notes_on_the_results": {"doubts": ["In rev-vdW-DF2 1 of 6 starts of AlH(CH3)2* didn't stay as they were. The lowest of those became AlH(CH3)* + CH3*, 0.03 eV above the given state, which may be short-lived.", "In rev-vdW-DF2 2 of 6 starts of AlH(CH3)2* on the clean face didn't stay as they were. The lowest of those became AlH(CH3)* + CH3*, 0.03 eV below the given state, which may be short-lived.", "In rev-vdW-DF2 3 of 4 starts of Al(CH3)2* didn't stay as they were. The lowest of those became Al(CH3)* + CH3*, 0.27 eV below the given state, which may be short-lived.", "In rev-vdW-DF2 4 of 6 starts of Al(CH3)2* on the clean face didn't stay as they were. The lowest of those became Al(CH3)* + CH3*, 0.07 eV below the given state, which may be short-lived.", "The way on from there wasn't followed, so the barrier may be too low."]}, "run_times": ["a search for a fragment's layers with the learned potential PET-MAD (216 atoms): 9,091 s on 16 vCPUs (AMD EPYC).", "anneals by molecular dynamics, and relaxations with a learned potential, and not DFT (139 atoms): 122 s on one shared H100.", "relaxations with a learned potential, and not DFT (139 atoms): 2 s on one shared H100.", "rev-vdW-DF2 relaxation of a slab in our DFT code, 5 runs (139 atoms): 104 to 324 s each on 16 vCPUs (AMD EPYC).", "rev-vdW-DF2 single point on a slab in our DFT code, with a search for lower electronic states, 3 runs (139 to 149 atoms): 31 to 575 s each on 16 vCPUs (AMD EPYC, Intel Xeon).", "a search for a fragment's poses with the learned potential PET-MAD (94 atoms): 1,845 s on 16 vCPUs (Intel Xeon).", "a search for a step's saddles with the learned potential PET-MAD, 2 runs (94 to 149 atoms): 968 to 1,968 s each on 16 vCPUs (AMD EPYC, Intel Xeon).", "a search for a fragment's poses among spectators with the learned potential PET-MAD (149 atoms): 1,564 s on 16 vCPUs (AMD EPYC).", "rev-vdW-DF2 search for a saddle and its ends in our DFT code, with the learned potential PET-MAD choosing the steps (149 atoms): 1,673 s on 16 vCPUs (Intel Xeon).", "r²SCAN+rVV10 single point on a slab in our DFT code, with a search for lower electronic states, 2 runs (139 to 149 atoms): 177 to 195 s each on 16 vCPUs (AMD EPYC).", "optB88-vdW single point on a slab in our DFT code, with a search for lower electronic states, 2 runs (139 to 149 atoms): 83 to 112 s each on 16 vCPUs (AMD EPYC, Intel Xeon).", "RPBE single point on a slab in our DFT code, with a search for lower electronic states, 2 runs (139 to 149 atoms): 39 to 150 s each on 16 vCPUs (AMD EPYC, Intel Xeon).", "rev-vdW-DF2 force constants of an adsorbate by finite differences in our DFT code, 2 runs (149 atoms): 1,259 to 1,271 s each on 16 vCPUs (Intel Xeon)."]}